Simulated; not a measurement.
{"formula": "BiInAl2S6", "space_group": "C2/c", "property": "elastic stiffness", "method": {"name": "r²SCAN, from the stresses under strains of about 1% with the atoms relaxed, at 0 K", "program": "dft", "known_error": "In our tests of r²SCAN on semiconductors and insulators without moments, the bulk modulus was typically 6% from the measured one (167 crystals), and the shear modulus 4%, mostly too high (57)."}, "notes": ["The constants are the independent ones, in Voigt's notation, with x along a and y in the plane of a and b.", "The first three moduli are a polycrystal's, as Hill's means of Reuss's and Voigt's bounds, and they give the sound speeds and the Debye temperature. The hydrostatic bulk modulus is a single crystal's, in the limit of zero pressure. The minimum conductivity is Cahill's estimate of what vibrations alone would carry in the same solid fully disordered, at high temperature, and isn't the crystal's.", "An elastically stable crystal can still have unstable vibrations.", "The values leave out spin–orbit coupling."], "caution": "The crystal's structure or ground state is in some doubt; see the notes after the results.", "structure": {"cell": {"a": 12.234, "b": 11.726, "c": 6.556, "beta": 101.14}, "sites": [["Bi", "4e", 0, 0.1017, 0.25], ["In", "4e", 0, 0.7136, 0.25], ["Al", "8f", 0.1892, 0.4137, 0.2978], ["S", "8f", 0.1226, 0.1018, 0.6537], ["S", "8f", 0.1267, 0.2598, 0.1056], ["S", "8f", 0.1386, 0.4256, 0.6134]], "relaxed_in": "r²SCAN", "starting_structure": "a calculated one from the Alexandria database"}, "values": {"bulk_modulus_GPa": 67.7, "shear_modulus_GPa": 27.6, "young_modulus_GPa": 72.8, "poisson_ratio": 0.32, "elastically_stable": true, "elastic_constants_GPa": {"C11": 101, "C12": 47.6, "C13": 48.2, "C22": 96.7, "C23": 54.0, "C33": 113, "C44": 33.8, "C55": 31.4, "C66": 22.3, "C15": 1.4, "C25": 2.4, "C35": -7.3, "C46": 4.7}, "density_g_per_cm3": 4.1, "hydrostatic_bulk_modulus_GPa": 67.5, "bulk_modulus_bounds_GPa": [67.5, 67.9], "shear_modulus_bounds_GPa": [26.9, 28.3], "universal_anisotropy_index": 0.27, "bulk_over_shear_modulus": 2.46, "young_moduli_along_x_y_z_GPa": [72.0, 62.8, 74.5], "linear_compressibilities_along_x_y_z_per_TPa": [5.43, 5.47, 3.94], "longitudinal_sound_speed_km_per_s": 5.04, "transverse_sound_speed_km_per_s": 2.59, "mean_sound_speed_km_per_s": 2.9, "debye_temperature_K": 303, "minimum_lattice_thermal_conductivity_W_per_m_K": 0.7}, "ground_state": {"method": "r²SCAN", "program": "dft", "energy_above_hull_meV_per_atom": 35, "magnetic_order": "none"}, "notes_on_the_results": {"notes": ["The remaining notes are on the crystal's structure and ground state.", "Spin–orbit coupling narrows the gap in r²SCAN little, if at all. In our tests on such compounds of Pb, Bi or Po, that gap was typically 20 to 30% narrower than HSE06's, which may itself be too wide."]}, "run_times": {"this_property": ["r²SCAN relaxation in a fixed cell for the elastic constants, 9 runs (20 atoms, 48 k-points): from 13 s (3 steps) to 28 s (6 steps) on 16 vCPUs (AMD EPYC), summing to 3.1 min."]}}